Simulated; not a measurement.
{"fragment": "Ti(CH3)2Cp", "formula": "TiC7H11", "abbreviations": {"Cp": "cyclopentadienyl, C5H5"}, "face": "C54-TiSi₂(131)", "about": "Part of a network of reactions for the thermal atomic layer deposition of TiSi2 on itself. The slab was cut from the crystal at rev-vdW-DF2's lattice (a = 4.805, b = 8.267, c = 8.541 Å), and is 7.5 Å thick, with its lowest 50% of atoms held and Si and Ti outermost. In rev-vdW-DF2 its surface energy is 10% above that of the lowest face that was tried, (111), at chemical potentials midway between those of the film's equilibria with its two neighbouring solids. In rev-vdW-DF2's tests of this slab with Cl, CO and an adatom, a finer k-mesh than the energies' moved an energy of adsorption by up to 0.01 eV (0.8%), a wider cell (where the site was the same) by 0.008 eV (0.5%), and more held layers by 0.01 eV (0.7%), where the percentages are of those energies' mean size. By rev-vdW-DF2's static energies this ending would take up more Si even at the film's Si-poor limit, so a lone fragment here binds to a face that would probably be partly covered. The film is taken to be this form of the crystal, though it may grow in another, or be amorphous.", "method": "Plane-wave PAW DFT. rev-vdW-DF2 made the structures and vibrations, from starts that learned potentials proposed, and r²SCAN+rVV10, optB88-vdW and RPBE are single points on those structures. optB88-vdW is close kin to rev-vdW-DF2, so their agreement shows little, and RPBE has no dispersion, so it binds large fragments too weakly. A star marks what is adsorbed. Each fragment is alone in its cell on a clean face, where a film that grows is crowded and rough. Energies are electronic, with no zero-point energy unless they say so. The slab is Ti24Si48, with its lowest 36 atoms held, in a cell of 1.11 nm² by 25 Å, with a dipole correction. Its k-mesh is 2×2 shifted for structures and 3×3 shifted for energies, which are extrapolated from a Gaussian smearing of 0.2 eV. Each energy had a search for lower electronic states. rev-vdW-DF2's also tested for a magnet, and the other methods have spin only where it found one. Free molecules and solids were relaxed in rev-vdW-DF2 too, in cells and meshes of their own, and each method has one cutoff for them and the slab. Atoms count as bonded within 1.22 times the sum of their covalent radii plus 0.1 Å, and hollows of different stacking aren't told apart. Wavenumbers are with the slab held still, so by the reduced mass the stretch of a bond to one of its atoms is too low, by up to about half where that atom is much the lighter.", "search": "The learned potential PET-MAD relaxed 112 starts, which were made by docking it at random sites. It then tried 96 changes to the lowest. Another learned potential relaxed 144 more starts. DFT relaxed 3 of the proposed structures.", "known_errors": ["Against 9 binding energies of H, O and small molecules on Ru, Rh and Ir, derived from measurements, the mean absolute error was 0.33 eV (29% of the mean size) in rev-vdW-DF2, 0.49 (43%) in r²SCAN+rVV10, 0.33 (29%) in optB88-vdW and 0.29 (25%) in RPBE. In rev-vdW-DF2, all of them were too strong. RPBE's error is mostly that of NH₃ and two alkanes, which it binds too weakly or not at all. In rev-vdW-DF2, 7 differences between them of over 0.2 eV (0.61 on average) were 25% off, and 100% had the right sign. So rev-vdW-DF2 missed our pass mark (0.2 eV and 25%, with differences under 50% off and 85% right in sign). Trends between faces are barely tested. No measured case had a halogen, a precursor or a large ligand, or was on Mo or a compound.", "In all 26 whole reactions that were checked against tabulated enthalpies (of metal halides, carbonyls and RuO₄), all four methods put the way from the gaseous precursor to the film too far uphill, by a mean 1.6 to 1.9 eV a molecule (47% to 57% of the mean size). Their spread doesn't show this error, and how it's shared among the steps is unknown.", "A random 75 early fragments were searched again, about three times as hard and from another seed. In rev-vdW-DF2 that found a state over 0.1 eV lower (3% of a mean formation energy) in 6 of them, by at most 0.8 eV. The larger ones among them had had about 50 to 65 starts on PET-MAD, where later ones have 112."], "first_starts_that_became_something_else_on_PET-MAD": {"Ti(CH3)(Cp)* + CH3*": 11, "TiH(cyclo[CCHCHCHCH])(CH3)2*": 2, "Ti(cyclo[CH2CHCHCHCHCH])(CH3)* + H*": 2, "Ti(cyclo[CH(CH3)CHCHCHCH])* + CH3*": 1}, "formation_energy_eV": {"reaction": "Ti(solid) + 7 CH4(g) → Ti(CH3)2(Cp)* + 8.5 H2(g)", "rev-vdW-DF2": 3.5, "r²SCAN+rVV10": 3.99, "optB88-vdW": 3.44, "RPBE": 5.96, "range": "2.52 eV, 60% of their mean size (0.55 eV without RPBE)", "signs": "agree"}, "in_rev-vdW-DF2": {"bonded": "Ti to 3 Si and 2 Ti; C to 1 Ti (×2); H to 1 Ti (×2); C to 1 Si", "bonds_to_the_slab_Å": {"Ti1–Si(s)": [2.59, 2.6, 2.84], "Ti1–Ti(s)": [2.96, 3.14], "C2–Ti(s)": [2.24], "H4–Ti(s)": [2.04], "C6–Si(s)": [1.97], "C14–Ti(s)": [2.44], "H15–Ti(s)": [2.06]}, "own_bonds_Å": {"Ti1–C2": 2.35, "Ti1–C6": 2.57, "Ti1–H9": 2.08, "Ti1–C10": 2.42, "Ti1–C12": 2.38, "C10–C12": 1.41, "Ti1–C14": 2.32, "C12–C14": 1.44, "Ti1–C16": 2.38, "C14–C16": 1.44, "Ti1–C18": 2.42, "C10–C18": 1.42, "C16–C18": 1.41}, "bader_charge_e": -0.47, "bader_charges_e": {"Ti1": 1.4, "C2": -0.54, "C6": -0.69, "C10": -0.12, "C12": -0.14, "C14": -0.3, "C16": -0.14, "C18": -0.13}, "work_function_eV": {"clean": 4.38, "with_it": 3.66}, "d_band_centre_of_the_bonded_atoms_when_clean_eV": 0.95, "largest_move_of_a_slab_atom_Å": 0.32, "poses_and_their_eV_above_it_on_the_structures_mesh": [["Ti to 3 Si and 2 Ti; C to 1 Ti (×2); H to 1 Ti (×2); C to 1 Si", 0.0], ["Ti to 3 Si and 2 Ti; C to 1 Ti (×2); H to 1 Ti (×2)", 0.05], ["Ti to 2 Si and 3 Ti; C to 1 Ti (×3); H to 1 Ti (×3)", 0.34]], "structure_Å": "Ti1 0.00 0.00 1.68; C2 2.09 0.90 2.27; H3 1.64 1.43 3.12; H4 2.75 1.72 1.85; H5 2.78 0.15 2.67; C6 -0.69 2.46 1.95; H7 -0.08 3.33 2.24; H8 -1.76 2.69 2.08; H9 -0.47 1.72 2.77; C10 0.32 -0.93 3.89; H11 1.18 -0.66 4.50; C12 0.26 -1.99 2.96; H13 1.07 -2.68 2.72; C14 -1.04 -1.97 2.34; H15 -1.51 -2.88 1.89; C16 -1.79 -0.91 2.96; H17 -2.82 -0.65 2.73; C18 -0.94 -0.27 3.90; H19 -1.21 0.58 4.52; Si(s) 0.78 -1.02 -0.58; Si(s) -1.88 0.18 -0.44; Si(s) -0.23 2.03 0.09; Ti(s) -1.34 -2.25 -0.06; Ti(s) 2.27 0.92 0.03"}, "run_times": ["a search for a fragment's poses with the learned potential PET-MAD (91 atoms): 866 s on 16 vCPUs (AMD EPYC).", "relaxations with a learned potential, and not DFT (91 atoms): 30 s on one shared H100.", "rev-vdW-DF2 relaxation of a slab, 4 runs (72 to 91 atoms): 31 to 387 s each on 16 vCPUs (AMD EPYC, Intel Xeon).", "rev-vdW-DF2 single point on a slab, with a search for lower electronic states, 4 runs (72 to 91 atoms): 14 to 490 s each on 16 vCPUs (AMD EPYC, Intel Xeon).", "r²SCAN+rVV10 single point on a slab, with a search for lower electronic states, 2 runs (72 to 91 atoms): 90 to 104 s each on 16 vCPUs (AMD EPYC).", "optB88-vdW single point on a slab, with a search for lower electronic states, 2 runs (72 to 91 atoms): 31 to 35 s each on 16 vCPUs (AMD EPYC).", "RPBE single point on a slab, with a search for lower electronic states, 2 runs (72 to 91 atoms): 40 to 61 s each on 16 vCPUs (Intel Xeon).", "rev-vdW-DF2 force constants of an adsorbate by finite differences in the DFT code, 4 runs (91 atoms): 353 to 1,658 s each on 16 vCPUs (AMD EPYC, Intel Xeon)."]}